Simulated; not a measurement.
{"formula": "Co", "space_group": "Fm-3m", "property": "surface energy and work function", "of": {"face": "(1 1 0)", "termination": "Co, with Co at 1.24 Å beneath it as cut"}, "method": {"name": "r²SCAN on a slab", "program": "dft", "known_error": "In our r²SCAN tests on four faces of Fe and Ni, work functions were 0.25 to 1.0 eV too low, and Fe's mean surface energy matched measurement; other magnets' are untested."}, "notes": ["The slab was started in the crystal's magnetic order, and no other was tried at the face.", "The surface stress is rough: in our test on one face of a metal, it went from 0.8 to 1.9 N/m with the mesh and the thickness.", "The moments are sizes, for each element's outermost atoms, however deep those lie. Each is within a sphere whose radius is about 0.4 of its atom's shortest bond, so a change in that bond at the face changes the value by that alone.", "The cut breaks 68.7 Co–Co (2.48 Å) bonds per nm², for the two new faces together.", "The slab is bare and stoichiometric. A learned potential (PET-OMat) chose its cut and starting positions, from which r²SCAN relaxed it. A reconstruction may have been missed, and no other thickness was tried.", "The remaining notes are on the crystal's structure and ground state.", "A real form can lie above another if it is made at high pressure or temperature. DFT can also misrank two forms, as r²SCAN puts rutile above anatase, and hcp Co above bcc.", "r²SCAN can give a metal moments that are too large, or that the real one lacks, and can choose the wrong order."], "structure": {"cell": {"a": 3.513}, "sites": [["Co", "4a", 0, 0, 0]], "relaxed_in": "r²SCAN", "starting_structure": "a measured one from the Crystallography Open Database", "slab": {"atoms": 13, "thickness_A": 16.1, "surface_cell": {"a": 2.48, "b": 3.51, "gamma": 90.0}}}, "values": {"surface_energy_J_per_m2": 2.75, "work_function_eV": 4.55, "tensile_surface_stress_averaged_over_directions_N_per_m": 1.5, "outer_atoms_move_out_from_slab_middle_A": {"Co": -0.16}, "moment_within_spheres_of_topmost_atoms_μB": {"Co": 2.06}, "their_moment_within_spheres_in_the_crystal_μB": {"Co": 1.95}}, "measured": ["Measured on Co (Fm-3m): mean surface energy 2.282 J/m² (high temperature, near melting point).", "Measured on Co (fcc, Fm-3m): work function 5 eV."], "ground_state": {"method": "r²SCAN", "program": "dft", "energy_above_hull_meV_per_atom": 6, "magnetic_order": "ferromagnetic"}, "notes_on_the_results": {"notes": ["Another cut of this face gives 2.83 J/m².", "The remaining notes are on the crystal's structure and ground state.", "The crystal lies 6 meV per atom above another structure of this formula, one from the Materials Project in space group Im-3m."]}, "run_times": {"this_property": ["The learned potential PET-OMat, screening and relaxations of candidate slabs, 3 runs (at most 96 atoms): from 17 s (1 face) to 25 s (7 faces) on 16 vCPUs (AMD EPYC), summing to 64 s.", "r²SCAN relaxation in a fixed cell, 4 runs (spin-polarised, cell with vacuum): from 51 s (8 atoms, 225 k-points, 4 steps) to 10 min (26 atoms, 90 k-points, 4 steps) on 16 vCPUs, summing to 13 min.", "r²SCAN single point, 5 runs (spin-polarised): from 29 s (1 atom, 15,488 k-points) to 3.5 min (9 atoms, 484 k-points, cell with vacuum) on 4 vCPUs, summing to 9.9 min.", "r²SCAN single point, 3 runs (spin-polarised): from 70 s (2 atoms, 9,328 k-points) to 3.0 min (26 atoms, 176 k-points, cell with vacuum) on 16 vCPUs, summing to 6.2 min.", "Together these used 6.0 vCPU-hours.", "These runs were for 4 cuts of its faces together."]}}